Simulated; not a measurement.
{"formula": "HfNbMn4", "space_group": "P-3m1", "property": "electric field gradients and quadrupole couplings", "method": {"name": "r²SCAN", "program": "dft", "known_error": "In our tests on 74 crystals, none a known magnet or with a U, 83 quadrupole couplings lay typically 10% from the measured ones, but small ones can be far off, and in four salts with nearly degenerate d orbitals Fe's Mössbauer splittings were mostly 1.6 to 3 times too large."}, "notes": ["The gradients are for atoms at rest. Vzz is the tensor's principal value of largest size. A coupling is the size of eQVzz/h, for the isotope's tabulated quadrupole moment Q (Stone, IAEA, INDC(NDS)-0833, 2021). A site's number counts its element's sites in the structure's order.", "Spin–orbit coupling is left out, which can move the gradients at and beside Hf. In our tests it moved some heavy elements' by next to nothing, and Bi's in Bi₂Se₃ by over half.", "The remaining notes are on the crystal's structure and ground state.", "A non-collinear magnetic order, of which none was calculated, may be lower.", "r²SCAN can give a metal moments that are too large, or that the real one lacks, and can choose the wrong order.", "r²SCAN's large moments on Mn made several metals' volumes over 5% too large in our tests."], "caution": "Some of these results are doubtful; see the notes after them.", "values": {"sites": {"Hf": {"Vzz_1e21_V_per_m2": -7.22, "asymmetry": 0.48, "isotope": "177Hf", "quadrupole_coupling_size_MHz": 588, "highest_NQR_line_MHz": 123}, "Nb": {"Vzz_1e21_V_per_m2": -3.01, "asymmetry": 0.22, "Vzz_axis": "at 48° to its shortest bond (to Mn)", "isotope": "93Nb", "quadrupole_coupling_size_MHz": 23.3, "highest_NQR_line_MHz": 3.87}, "Mn1": {"Vzz_1e21_V_per_m2": -2.65, "asymmetry": 0.06, "isotope": "55Mn", "quadrupole_coupling_size_MHz": 21.1, "highest_NQR_line_MHz": 6.34}, "Mn2": {"Vzz_1e21_V_per_m2": -2.74, "asymmetry": 0.66, "isotope": "55Mn", "quadrupole_coupling_size_MHz": 21.9, "highest_NQR_line_MHz": 6.12}, "Mn3": {"Vzz_1e21_V_per_m2": -0.69, "asymmetry": 0.81, "isotope": "55Mn", "quadrupole_coupling_size_MHz": 5.53, "highest_NQR_line_MHz": 1.51}}}, "structure": {"cell": {"a": 5.089, "c": 8.16}, "sites": [["Hf", "2d", "1/3", "2/3", 0.0718], ["Nb", "2d", "1/3", "2/3", 0.4353], ["Mn", "1a", 0, 0, 0], ["Mn", "1b", 0, 0, 0.5], ["Mn", "6i", 0.1714, 0.8286, 0.7468]], "relaxed_in": "r²SCAN", "starting_structure": "a calculated one, made by putting other elements into a structure from the Materials Project or the Crystallography Open Database and relaxing it with the learned potential PET-OMat"}, "ground_state": {"method": "r²SCAN", "program": "dft", "energy_above_hull_meV_per_atom": 4, "magnetic_order": "antiferromagnetic"}, "notes_on_the_results": {"notes": ["By Löwdin's projections, Nb's d orbitals hold 4.49 electrons, and dxy + dx²−y² − (dxz + dyz)/2 − dz² is −0.10, with z along the axis of Vzz. These counts move charge from anions to cations, so they compare only between sites with like neighbours, and to about 0.03 electron. A positive imbalance makes Vzz more positive, but uneven p orbitals, which aren't counted, often outweigh it.", "At Hf, Mn1, Mn2 and Mn3, a coarser mesh of k-points may change the gradient by up to a quarter, or by 0.04 × 10²¹ V/m² where it is small.", "The gradients are those of the magnetic state, whose order, uneven filling of the orbitals or slight distortion can give a site a gradient or an asymmetry that the structure's symmetry forbids. Where it makes a site's atoms differ, the largest is given. Vzz runs from −0.69 to −0.60 at Mn3. An NQR line leaves out the hyperfine field of that order, which would split it.", "Where the asymmetry is near 1, Vzz's sign and axis say little.", "The remaining notes are on the crystal's structure and ground state.", "In its magnetic order, a distortion strains the crystal by up to 1.4% and shifts atoms by up to 0.09 Å, which is averaged out in the structure that is given."]}, "run_times": {"this_property": ["r²SCAN single point with electric field gradients, 2 runs (24 atoms, spin-polarised): 2.2 min (240 k-points) and 3.6 min (512 k-points) on 16 vCPUs (AMD EPYC).", "r²SCAN single point (24 atoms, 240 k-points, spin-polarised): 2.5 min on 16 vCPUs (AMD EPYC).", "Together these used 2.2 vCPU-hours."]}}